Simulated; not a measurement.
{"formula": "Sc4SiSb", "space_group": "C2/c", "property": "magnetic ordering temperature, exchange couplings and magnons", "method": {"name": "r²SCAN linear response, with a classical Monte Carlo", "program": "The DFT code and UppASD 6.0.2"}, "notes": ["The spins are turned slightly, with all the electrons free to relax, and the energy is mapped on E = −Σ J e·e over pairs of unit vectors, so a positive J favours parallel spins.", "The model leaves out anisotropy, which can hold a collinear order against a small gain.", "The Curie–Weiss temperature is much rougher than an ordering temperature, and can have the wrong sign where couplings compete.", "A coupling's neighbours are the number of such pairs that an atom of its first site has, on average.", "An element's sites are numbered as they come in the structure.", "The values leave out spin–orbit coupling."], "caution": "Some of these results are doubtful; see the notes after them.", "values": {"curie_temperature_K": null, "mean_field_temperature_K": null, "curie_weiss_temperature_K": 313, "model_keeps_the_order": false, "magnon_bandwidth_meV": null, "mean_spins_with_what_they_induce_μB": {"Sc1": 0.58, "Sc2": 0.71}, "chief_couplings": [{"pair": "Sc2–Sc2", "distance_Å": 3.1, "neighbours": 1, "J_meV": 48.2}, {"pair": "Sc2–Sc2", "distance_Å": 3.51, "neighbours": 2, "J_meV": 10.4}, {"pair": "Sc1–Sc1", "distance_Å": 3.16, "neighbours": 1, "J_meV": 11.6}, {"pair": "Sc1–Sc1", "distance_Å": 3.2, "neighbours": 1, "J_meV": 16.5}, {"pair": "Sc1–Sc1", "distance_Å": 3.25, "neighbours": 1, "J_meV": 8.8}, {"pair": "Sc1–Sc2", "distance_Å": 3.2, "neighbours": 1, "J_meV": 13.9}, {"pair": "Sc1–Sc2", "distance_Å": 3.29, "neighbours": 1, "J_meV": 13.9}, {"pair": "Sc1–Sc2", "distance_Å": 3.29, "neighbours": 1, "J_meV": 7.9}, {"pair": "Sc1–Sc2", "distance_Å": 3.41, "neighbours": 1, "J_meV": 8.8}]}, "structure": {"cell": {"a": 8.081, "b": 12.568, "c": 5.586, "beta": 112.82}, "sites": [["Sc", "8f", 0.1058, 0.1809, 0.0639], ["Sc", "8f", 0.2077, 0.4157, 0.3451], ["Si", "4e", 0, 0.9991, 0.25], ["Sb", "4e", 0, 0.6196, 0.25]], "relaxed_in": "r²SCAN", "starting_structure": "a calculated one from the Alexandria database"}, "ground_state": {"method": "r²SCAN", "program": "dft", "energy_above_hull_meV_per_atom": 111, "magnetic_order": "ferromagnetic", "kind_of_order_is_decided_in_this_method": false}, "notes_on_the_results": {"notes": ["In this calculation it is a metal. The moment on Sb (0.13 μB) counts as induced, and not as a spin. Induced moments are by Hirshfeld's partitioning.", "All of one atom's couplings add up to: Sc1 +68.8, Sc2 +91.0 meV. The model fades them out between 12 and 24 Å, and each sum is of the faded ones, though the chief couplings are given whole.", "Cooled in UppASD, the model ends in a spiral with a period of about 30 Å, 0.93 meV per spin below this order. That gain is 2.3% of the cooled state's energy. In that state the Sc1–Sc2 pairs at 3.29 Å that are parallel in this order have a mean cosine of +0.78, and the Sc2–Sc2 pairs at 5.72 Å that are parallel in this order have a mean cosine of +0.30.", "In a classical Monte Carlo (UppASD) the cooled state orders at 117 K, against 343 K in mean field. Since that state isn't the collinear order that was calculated, neither of its temperatures is given as a value. Couplings from small turns may not hold so far from the calculated order, so they suggest only that turning some spins would lower it. Moments this small change their size as they turn, which the model leaves out, so the temperatures may be wrong by a factor of two or more.", "The response is on a k-mesh of 350 points, with a smearing of 0.1 eV.", "A metal's distant couplings converge slowly. In our test on 142 metals of up to 16 atoms, by the force theorem, a k-mesh 1.5 times as fine, with the couplings faded out by 36 Å, changed the mean-field temperature by a median 1%. It changed those stiffnesses and magnon speeds that we would give as values by a median 3%, and one in ten by over 14%, and it reversed the order's stability against small turns in 9 of the metals.", "The remaining notes are on the crystal's structure and ground state.", "The magnetic order is undecided, since the lowest states are too close to rank with confidence. DFT often gives a metal weak moments that the real one lacks, so this one's may not be real."]}, "run_times": {"this_property": ["r²SCAN single point (12 atoms, 60 k-points, spin-polarised, light settings): 36 s on 4 vCPUs (Intel Xeon).", "r²SCAN single point with exchange couplings (12 atoms, 350 k-points, spin-polarised): 57 min on 16 vCPUs (Intel Xeon).", "UppASD, classical Heisenberg Monte Carlo temperature scan with the model's ground state (8 spins and 7,034 couplings per cell, supercells of some thousands of spins): 17 min on 4 vCPUs (AMD EPYC).", "Together these used 16 vCPU-hours."]}}